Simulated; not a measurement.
{"material": "amorphous La₅₉Si₃₆Al₅ oxynitride with 21% N", "nominal_atomic_percent": {"Al": 1.98, "La": 23.41, "N": 12.67, "O": 47.66, "Si": 14.28}, "how_its_cells_were_made": "The learned potential PET-MAD-S 1.6 cooled 6 melts of about 100 atoms (starting temperature 3900 to 4100 K) at 85 to 90 K/ps, with its pressure corrected to DFT's, to 45% of their starting temperature, and then to 300 K in a few ps. VASP, in r²SCAN+rVV10 without spin, then relaxed each glass's atoms and volume at 0 K. Springs kept the hot anions from pairing. So fast a quench leaves more disorder than a real glass has, and the composition may really crystallise or unmix.", "cell": "Number 3 of 6. One cell's values scatter about the glass's.", "atoms_in_the_cell": {"Al": 2, "La": 22, "N": 12, "O": 46, "Si": 14}, "structure": {"method": "A learned potential's quench, last relaxed in r²SCAN+rVV10 by our DFT code.", "cubic_cell_side_angstrom": 11.287, "positions_angstrom": {"Al": [[9.97, 1.55, 6.85], [1.78, 5.43, 11.08]], "La": [[3.03, 8.18, 1.31], [1.27, 1.92, 4.14], [3.82, 6.81, 4.93], [8.31, 5.13, 10.56], [4.81, 1.98, 4.84], [5.44, 6.84, 8.59], [8.28, 9.9, 8.49], [4.14, 4.66, 1.91], [9.0, 3.65, 4.16], [3.49, 0.7, 1.56], [11.22, 9.56, 6.07], [7.73, 7.48, 4.98], [1.32, 5.54, 7.25], [7.35, 4.04, 7.49], [7.44, 0.8, 0.43], [4.42, 2.97, 9.79], [0.84, 10.59, 10.35], [0.28, 5.87, 3.15], [10.53, 2.64, 1.29], [4.92, 9.94, 10.15], [8.39, 0.07, 3.96], [8.81, 8.61, 0.91]], "N": [[7.14, 5.35, 3.45], [5.87, 0.32, 6.24], [7.95, 6.39, 8.51], [1.9, 3.25, 8.52], [6.09, 6.03, 5.94], [2.57, 9.52, 8.84], [3.31, 6.9, 7.39], [5.92, 9.12, 7.71], [2.8, 9.8, 6.34], [11.27, 3.59, 3.28], [9.17, 2.54, 8.13], [5.08, 9.41, 4.7]], "O": [[3.16, 0.09, 4.08], [6.77, 3.41, 5.21], [4.12, 0.42, 8.32], [6.21, 4.47, 9.59], [10.62, 8.82, 9.66], [0.96, 7.95, 7.23], [0.28, 9.31, 1.36], [5.25, 1.6, 0.27], [1.6, 5.82, 5.02], [9.49, 10.82, 1.72], [7.35, 9.79, 10.88], [0.65, 4.07, 10.86], [2.29, 1.89, 10.87], [8.58, 1.97, 2.5], [9.45, 8.05, 6.8], [0.29, 2.24, 6.46], [0.65, 0.65, 1.95], [1.62, 0.55, 7.84], [10.89, 10.44, 3.88], [5.44, 2.54, 7.62], [2.79, 2.26, 6.09], [9.32, 5.51, 6.25], [6.08, 0.28, 3.16], [1.25, 6.82, 10.14], [3.38, 4.76, 10.86], [11.19, 1.81, 9.98], [9.24, 0.29, 9.99], [4.62, 4.46, 4.27], [10.61, 6.3, 8.53], [2.55, 8.74, 3.86], [7.48, 6.55, 0.96], [2.76, 10.3, 0.17], [3.2, 2.62, 2.89], [9.21, 7.0, 2.99], [4.55, 7.87, 10.59], [9.26, 1.7, 5.28], [4.75, 9.77, 1.89], [10.04, 11.09, 7.19], [4.22, 6.7, 2.62], [8.81, 2.68, 10.82], [10.04, 6.75, 11.09], [9.17, 4.71, 1.75], [1.84, 5.9, 1.48], [6.58, 0.53, 9.03], [7.62, 9.74, 5.7], [7.23, 9.2, 2.94]], "Si": [[9.28, 6.57, 7.52], [1.71, 2.13, 7.28], [3.35, 9.88, 4.69], [11.05, 10.57, 2.24], [2.51, 8.37, 7.57], [6.03, 9.91, 6.2], [5.78, 9.92, 3.13], [6.14, 4.87, 4.72], [10.98, 7.25, 9.88], [9.53, 1.84, 9.58], [8.17, 5.9, 2.27], [1.25, 2.79, 10.02], [5.66, 0.92, 7.77], [2.88, 10.78, 7.76]]}}, "density": {"method": "The volume that VASP's r²SCAN+rVV10 gave after the learned potential's quench.", "known_error": "It was 4% from the measured density (root mean square) in 45 oxide glasses and dense films.", "g_per_cm3": 5.09}, "thermal_conductivity": {"method": "Calculated by the harmonic theory of Allen and Feldman, in r²SCAN+rVV10 without spin, by our plane-wave PAW DFT code. That relaxed the cell's atoms again at its volume, to 0.003 eV/Å, and found its force constants by perturbation theory, at 500 eV and Γ. They were interpolated to 4×4×4 wavevectors, with the long-ranged forces of the Born charges. A mode's diffusivity sums its couplings to the others by the heat flux, and we gave that sum's delta function a Gaussian's standard deviation of 1.1 meV, which is four spacings of the lower half of the modes. The modes have Bose–Einstein statistics, and the structure is frozen at every temperature. Anharmonicity, the long free paths of sound waves, any electrons' heat and a film's interfaces are left out.", "known_error": "It usually reads low, and it failed its check on films. For about 55 bulk oxide glasses at room temperature, it gave a median 0.8 of the measured value, and 0.65 to 1.1 for eight in ten. About a quarter of those were measured as diffusivities, which we multiplied by our own heat capacities. For 19 oxide and nitride films the median was 0.8 too, but that range was 0.5 to 1.6, and it predicted the changes between one laboratory's films no better than assuming none. In–Zn and In–Ga–Zn oxides read 0.45 to 0.75, and no oxide of Hf or Zr could be checked. Other temperatures are nearly unchecked, and the cold values can be much lower still, as Si₃N₄'s was at 100 K.", "at_300_k_w_per_m_k": 0.645, "along_x_y_and_z_at_300_k_w_per_m_k": [0.633, 0.623, 0.678], "by_temperature_w_per_m_k": {"100 K": 0.355, "150 K": 0.471, "200 K": 0.551, "250 K": 0.606, "300 K": 0.645, "400 K": 0.693, "500 K": 0.721, "600 K": 0.738}}, "dielectric_response": {"method": "Perturbation theory in r²SCAN+rVV10 by our DFT code, on a shifted 2×2×2 mesh, with the ions' part from the harmonic modes at Γ. One soft mode can dominate that part in a cell.", "known_error": "These weren't themselves checked against measurements. In 356 oxide cells both constants were a median 2% above those of a method in VASP, whose static constant erred by about 25% against measured oxides. That one was 1.6 to 1.8 times too high for five of nine films with much La or Zr, and only 0.4 to 0.6 of the four highest measured constants, those of Nb₂O₅, SrTa₂O₆, LaLuO₃ and a bismuth borate.", "electronic_dielectric_constant": 3.91, "static_dielectric_constant": 20.1, "mean_born_charges_e": {"Al": 2.78, "La": 4.01, "N": -2.63, "O": -2.28, "Si": 3.04}}, "run_times": ["r²SCAN+rVV10 relaxation, perturbation theory with a field and Allen–Feldman sums in our DFT code (96 atoms): 565 s on 16 vCPUs (AMD EPYC)."]}